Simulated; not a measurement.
{"formula": "V12IrAl3", "space_group": "Pmmm", "property": "magnetic ordering temperature, exchange couplings and magnons", "method": {"name": "r²SCAN linear response, with a classical Monte Carlo", "program": "The DFT code and UppASD 6.0.2"}, "notes": ["The spins are turned slightly, with all the electrons free to relax, and the energy is mapped on E = −Σ J e·e over pairs of unit vectors, so a positive J favours parallel spins.", "The response is on a k-mesh of 432 points, with 172 empty bands and a smearing of 0.1 eV.", "The model leaves out anisotropy, which can hold a collinear order against a small gain.", "The Curie–Weiss temperature is much rougher than an ordering temperature, and can have the wrong sign where couplings compete.", "A coupling's neighbours are the number of such pairs that an atom of its first site has, on average.", "An element's sites are numbered as they come in the structure.", "The values leave out spin–orbit coupling."], "caution": "Some of these results are doubtful; see the notes after them.", "structure": {"cell": {"a": 4.769, "b": 4.752, "c": 9.585}, "sites": [["V", "2m", 0, 0.2517, 0], ["V", "2n", 0, 0.2439, 0.5], ["V", "2s", 0.5, 0, 0.1187], ["V", "2s", 0.5, 0, 0.3685], ["V", "4x", 0.2548, 0.5, 0.2471], ["Ir", "1f", 0.5, 0.5, 0], ["Al", "1h", 0.5, 0.5, 0.5], ["Al", "2q", 0, 0, 0.2501]], "relaxed_in": "r²SCAN", "starting_structure": "a calculated one from the Alexandria database"}, "values": {"neel_temperature_K": null, "mean_field_temperature_K": null, "curie_weiss_temperature_K": -23, "model_keeps_the_order": false, "magnon_bandwidth_meV": null, "mean_spins_with_what_they_induce_μB": {"V2": 0.71}, "chief_couplings": [{"pair": "V2–V2", "distance_Å": 2.32, "neighbours": 1, "spins": "opposed", "J_meV": -9.1}, {"pair": "V2–V2", "distance_Å": 2.43, "neighbours": 1, "spins": "opposed", "J_meV": -8.2}, {"pair": "V2–V2", "distance_Å": 4.75, "neighbours": 2, "spins": "parallel", "J_meV": 3.2}, {"pair": "V2–V2", "distance_Å": 4.77, "neighbours": 2, "spins": "parallel", "J_meV": 0.5}, {"pair": "V2–V2", "distance_Å": 5.3, "neighbours": 2, "spins": "opposed", "J_meV": 1.7}, {"pair": "V2–V2", "distance_Å": 5.35, "neighbours": 2, "spins": "opposed", "J_meV": -0.8}, {"pair": "V2–V2", "distance_Å": 10.7, "neighbours": 4, "spins": "parallel", "J_meV": 0.13}, {"pair": "V2–V2", "distance_Å": 10.7, "neighbours": 4, "spins": "parallel", "J_meV": -0.1}]}, "ground_state": {"method": "r²SCAN", "program": "dft", "energy_above_hull_meV_per_atom": 66, "magnetic_order": "antiferromagnetic", "kind_of_order_is_decided_in_this_method": false}, "notes_on_the_results": {"notes": ["With all its spins parallel, the crystal lies 1.9 meV per spin above this order in r²SCAN, which is far less than in the model. So its spins don't follow the model, and none of these values can be relied on.", "In this calculation it is a metal. The moment on V1 (0.19 μB) counts as induced, and not as a spin.", "All of one atom's couplings add up to: V2 +22.2 meV. In such a sum each counts as positive where it favours this order. The model fades them out between 7 and 14 Å, and each sum is of the faded ones, though the chief couplings are given whole. In the model, parallel spins lie 14 meV per spin above this order, with the structure held.", "Cooled in UppASD, the model ends in another collinear order, 1.3 meV per spin below this order. That gain is 10.4% of the cooled state's energy. In that state the V2–V2 pairs at 5.30 Å that are opposed in this order have a mean cosine of +1.00, and the V2–V2 pairs at 5.35 Å that are opposed in this order have a mean cosine of +1.00.", "In a classical Monte Carlo (UppASD) the cooled state orders at 35 K, against 96 K in mean field. Since that state isn't the collinear order that was calculated, neither of its temperatures is given as a value. Couplings from small turns may not hold so far from the calculated order, so they suggest only that turning some spins would lower it. In one direction its order has next to no stiffness, since its layers or chains are hardly coupled or since couplings cancel, and a lone layer or chain of such spins never quite orders. So the Monte Carlo's figure is only an estimate: the temperature at which the order spreads across the finite sample that was simulated, or across one of its layers. Whether and where the real crystal orders would depend on its anisotropy and on quantum fluctuations, which are left out.", "The remaining notes are on the crystal's structure and ground state.", "The magnetic order is undecided, since the lowest states are too close to rank with confidence. DFT often gives a metal weak moments that the real one lacks, so this one's may not be real."]}, "run_times": {"this_property": ["r²SCAN single point (16 atoms, 64 k-points, spin-polarised, light settings): 38 s on 4 vCPUs (AMD EPYC).", "r²SCAN single point with exchange couplings (16 atoms, 432 k-points, spin-polarised): 56 min on 16 vCPUs (AMD EPYC).", "UppASD, classical Heisenberg Monte Carlo temperature scan with the model's ground state (2 spins and 108 couplings per cell, supercells of some thousands of spins): 59 s on 16 vCPUs (AMD EPYC).", "Together these used 15 vCPU-hours."]}}